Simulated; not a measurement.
{"formula": "K3FeO4", "space_group": "Pnma", "property": "electric field gradients and quadrupole couplings", "method": {"name": "r²SCAN+U (U = 2.5 eV on Fe)", "program": "dft", "known_error": "In our tests on 74 crystals, none a known magnet or with a U, 83 quadrupole couplings lay typically 10% from the measured ones, but small ones can be far off, and in four salts with nearly degenerate d orbitals Fe's Mössbauer splittings were mostly 1.6 to 3 times too large."}, "notes": ["The gradients are for atoms at rest. Vzz is the tensor's principal value of largest size. A coupling is the size of eQVzz/h, for the isotope's tabulated quadrupole moment Q (Stone, IAEA, INDC(NDS)-0833, 2021). A site's number counts its element's sites in the structure's order.", "The gradients are those of the magnetic state, whose order, uneven filling of the orbitals or slight distortion can give a site a gradient or an asymmetry that the structure's symmetry forbids. Where it makes a site's atoms differ, the largest is given. An NQR line leaves out the hyperfine field of that order, which would split it.", "The remaining notes are on the crystal's structure and ground state.", "In our tests on oxides, the gap in r²SCAN with a U missed measured ones by 0.5 eV on average, and was about as often too wide as too narrow.", "r²SCAN+U can choose the wrong magnetic order, or give one to a crystal that really has none."], "caution": "Some of these results are doubtful; see the notes after them.", "structure": {"cell": {"a": 7.643, "b": 9.036, "c": 7.786}, "sites": [["K", "4c", 0.1703, 0.25, 0.0571], ["K", "8d", 0.0355, 0.5354, 0.2807], ["Fe", "4c", 0.2269, 0.25, 0.5079], ["O", "4c", 0.0216, 0.25, 0.4233], ["O", "4c", 0.214, 0.25, 0.7255], ["O", "8d", 0.185, 0.5786, 0.9581]], "relaxed_in": "r²SCAN+U (U = 2.5 eV on Fe)", "starting_structure": "a measured one from the Crystallography Open Database"}, "values": {"sites": {"K1": {"Vzz_1e21_V_per_m2": -1.4, "asymmetry": 0.93, "Vzz_axis": "at 55° to its shortest bond (to O)", "isotope": "39K", "quadrupole_coupling_size_MHz": 2.03, "highest_NQR_line_MHz": 1.15}, "K2": {"Vzz_1e21_V_per_m2": 1.95, "asymmetry": 0.68, "Vzz_axis": "at 66° to its shortest bond (to O)", "isotope": "39K", "quadrupole_coupling_size_MHz": 2.84, "highest_NQR_line_MHz": 1.52}, "Fe": {"Vzz_1e21_V_per_m2": -10.7, "asymmetry": 0.6}, "O1": {"Vzz_1e21_V_per_m2": 12.7, "asymmetry": 0.35, "isotope": "17O", "quadrupole_coupling_size_MHz": 7.85, "highest_NQR_line_MHz": 2.3}, "O2": {"Vzz_1e21_V_per_m2": 13.4, "asymmetry": 0.34, "isotope": "17O", "quadrupole_coupling_size_MHz": 8.27, "highest_NQR_line_MHz": 2.42}, "O3": {"Vzz_1e21_V_per_m2": 5.07, "asymmetry": 0.11, "isotope": "17O", "quadrupole_coupling_size_MHz": 3.14, "highest_NQR_line_MHz": 0.938}}}, "ground_state": {"method": "r²SCAN+U", "program": "dft", "energy_above_hull_meV_per_atom": 3, "magnetic_order": "ferromagnetic", "kind_of_order_is_decided_in_this_method": false}, "notes_on_the_results": {"notes": ["Where the asymmetry is near 1, Vzz's sign and axis say little.", "The remaining notes are on the crystal's structure and ground state.", "The magnetic order is undecided, since the lowest states are too close to rank with confidence.", "The gap depends on the order: in r²SCAN+U and on the same k-points, another state, with opposed spins and no net moment, has a gap that is 0.13 eV wider."]}, "run_times": {"this_property": ["r²SCAN+U single point with electric field gradients (32 atoms, 96 k-points, spin-polarised): 64 s on 16 vCPUs (AMD EPYC)."]}}